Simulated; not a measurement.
{"formula": "Cs", "space_group": "Fm-3m", "property": "sound speeds, the Debye temperature, and rough estimates of the thermal conductivity", "method": {"name": "Christoffel's equation for sound, starting from the crystal as relaxed in r²SCAN+D3", "program": "dft", "in_general": "The elastic constants, from strained cells in the ground state's own method, give the speeds and the Debye temperature. Cahill's model gives the conductivity of a glass, and Slack's formula a rough one for the crystal, with no scattering calculated and the anharmonicity guessed from Poisson's ratio. In our test on 51 measured crystals, with r²SCAN's elastic constants, Slack's was typically off by a factor of 2.6, either way. The ground state's own program gives the stresses. Our own scripts fit the elastic constants to them, and apply the published formulas."}, "caution": "Some of these results are doubtful; see the notes after them.", "values": {"longitudinal_sound_speed_of_a_polycrystal_in_km/s": null, "shear_sound_speed_of_a_polycrystal_in_km/s": null, "Debye_mean_of_the_sound_speeds_in_km/s": null, "highest_sound_speed_in_any_direction_in_km/s": null, "lowest_sound_speed_in_any_direction_in_km/s": null, "acoustic_impedance_of_a_polycrystal_in_MRayl": null, "Debye_temperature_from_the_elastic_constants_in_K": null, "least_lattice_thermal_conductivity_at_300_K_by_Cahill's_model_in_W/(m_K)": null, "lattice_thermal_conductivity_at_300_K_by_Slack's_formula_in_W/(m_K)": null}, "structure": {"cell": {"a": 7.854}, "sites": [["Cs", "4a", 0, 0, 0]], "relaxed_in": "r²SCAN+D3", "starting_structure": "a calculated one from the Materials Project"}, "notes_on_the_results": {"notes": ["Sound, from the elastic constants by the DFT code's r²SCAN+D3: there are no speeds to give.", "Elastic constants in GPa (atoms relaxed under strains of about 2%): C₁₁ = 1.9, C₁₂ = 1.8, C₄₄ = 1.3.", "Hill's mean would give a bulk modulus of 1.8 GPa and a shear modulus of 0.5 GPa. Those may be far off, and don't count as results, since a strain in the proportions ε₁ = ε₂ = −0.5, ε₃ = 1 costs too little to tell whether the crystal is mechanically stable."]}, "run_times": {"this_calculation": ["r²SCAN+D3 relaxation in a fixed cell for the elastic constants, 2 runs (1 atom, 15×15×15 k-mesh, 1 step): 5 s each on 16 vCPUs (AMD EPYC)."]}}